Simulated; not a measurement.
{"formula": "PrRhO3", "space_group": "Pnma", "property": "band gap", "method": {"name": "HSE06, without phonons or spin–orbit coupling", "program": "our DFT code"}, "notes": ["Real 4f levels can lie within the gap, and absorb light below it.", "The remaining notes are on the crystal's structure and ground state.", "Pr is calculated as trivalent, with its 4f electrons held in the core, so their moment and levels are left out. Its PAW file is pslibrary's, regenerated with an added f projector that was set by agreement with VASP.", "Pr's filled 4f level can really lie above the anions' bands, and narrow the gap greatly. Pr₂O₃'s measured optical gap is 3.9 eV (quoted by Boust et al., arXiv:2110.00400), while in our test HSE06 gave 5.3 with Pr's 4f shell frozen."], "structure": {"cell": {"a": 5.819, "b": 7.847, "c": 5.418}, "sites": [["Pr", "4c", 0.072, 0.25, 0.4781], ["Rh", "4a", 0, 0, 0], ["O", "4c", 0.4709, 0.25, 0.6026], ["O", "8d", 0.1984, 0.5506, 0.6895]], "relaxed_in": "r²SCAN", "starting_structure": "a measured one from the Crystallography Open Database"}, "values": {"band_gap_eV": 2.2, "gap_type": "direct", "valence_top_at": "Γ", "conduction_bottom_at": "Γ", "least_direct_gap_eV": 2.2}, "ground_state": {"method": "r²SCAN", "program": "our DFT code", "energy_above_hull_meV_per_atom": 0, "band_gap_eV": 0.85, "magnetic_order_without_4f_moments": "none"}, "notes_on_the_results": {"on_the_method": {"known_error": "In our tests on 13 compounds of Ru, Rh or Os without moments, to which it gave under 2.3 eV, HSE06's gap was always wider than the measured one, by 0.35 eV on average."}}, "run_times": {"this_property": ["Our DFT code, HSE06 single point (20 atoms, 64 k-points): 2.3 min on 16 vCPUs (AMD EPYC)."]}}